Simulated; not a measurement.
{"formula": "PtSb2", "space_group": "Pnnm", "property": "relaxed structure and formation energy", "method": {"name": "r²SCAN", "program": "our DFT code", "known_error": "On compounds other than oxides and halides in our tests, it missed measured formation enthalpies by 0.06 eV per atom and volumes by 1.6% on average. Its competing phases and elements may have used any of our builds. Put on one zero, their energies agreed within 0.13 meV per atom in nine of ten, but about one magnetic run in fifty ended in another state."}, "notes": ["A learned potential took the relaxation's first steps, and DFT finished it. No distortion of lower symmetry was looked for, except any that an order of spins or orbitals brings, so the crystal may be unstable against one.", "The values with spin–orbit coupling rest on a further run, with no atom moved. All the others leave it out. In our tests on six compounds, our DFT code and VASP differed by 0.01 eV per atom on average in the coupling's effect on the formation energy.", "The hull is built from a list of measured and predicted phases of these elements, in the same method. Most of those were relaxed by a learned potential and then loosely by DFT, which in a few left the potential's cell as it was.", "In our tests the cohesive energies of 22 transition metals missed by 0.4 eV per atom on average, and a compound carries its elements' errors in proportion.", "The states at the Fermi level are averaged over about 0.1 eV.", "The formation energy is relative to fcc Pt and rhombohedral Sb."], "structure": {"cell": {"a": 5.335, "b": 6.508, "c": 4.117}, "sites": [["Pt", "2a", 0, 0, 0], ["Sb", "4g", 0.2148, 0.3701, 0]], "relaxed_in": "r²SCAN", "before_relaxation": {"source": "a calculated one from the Alexandria database", "space_group": "Pnnm", "cell": {"a": 5.391, "b": 6.558, "c": 4.139}, "sites": [["Pt", "2a", 0, 0, 0], ["Sb", "4g", 0.215, 0.3692, 0]]}}, "values": {"formation_energy_eV_per_atom": -0.523, "energy_above_hull_meV_per_atom": 7, "cohesive_energy_eV_per_atom": 4.11, "band_gap_eV": 0.0, "states_at_fermi_level_per_eV_per_atom": 0.17, "unenhanced_sommerfeld_coefficient_mJ_per_K2_per_mol_of_atoms": 0.4, "density_g_per_cm3": 10.19, "volume_Å3_per_atom": 23.82, "magnetic_order": "none", "formation_energy_with_spin_orbit_eV_per_atom": -0.511, "band_gap_with_spin_orbit_eV": 0.0, "states_at_fermi_level_with_spin_orbit_per_eV_per_atom": 0.18, "dimensions_of_bonding": 3, "is_polar": false, "nearest_neighbours_Å": {"Pt–Sb": 2.67}, "neighbours": {"Pt": "6 Sb (2 at 2.67 and 4 at 2.70 Å) [octahedron, angles 80 to 100°]", "Sb": "3 Pt (1 at 2.67 and 2 at 2.70 Å) and 1 Sb at 2.85 Å"}, "lowest_mixture_of_other_formulas": [{"formula": "PtSb3", "space_group": "Im-3", "share_of_atoms": 0.667, "formation_energy_eV_per_atom": -0.307, "structure_is_by_analogy": true}, {"formula": "PtSb", "space_group": "P6_3/mmc", "share_of_atoms": 0.333, "formation_energy_eV_per_atom": -0.429, "structure_is_from": "the Materials Project"}], "energy_above_that_mixture_meV_per_atom": -176}, "measured": ["Measured on PtSb2 (pyrite, Pa-3): band gap 0.11 eV (little temperature dependence up to room temperature).", "Measured on PtSb2 (pyrite, Pa-3): band gap 0.1 eV (indirect, optical absorption).", "Measured on PtSb2 (geversite, Pa-3): density 10.91 g/cm³ (from X-ray cell).", "Measured on PtSb2 (Pa-3): density 10.964 g/cm³ (300 K).", "Measured on PtSb2 (Pa-3): formation enthalpy -161 kJ/mol (at 298 K, by direct synthesis calorimetry).", "Measured on PtSb2 (Pa-3): formation enthalpy -161 kJ/mol, or -0.556 eV per atom (at 298 K, by direct synthesis calorimetry).", "Measured on Sb2Pt (Pa-3): volume 22.28 Å³/atom (diffraction)."], "notes_on_the_results": {"notes": ["The crystal lies 7 meV per atom above another structure of this formula, a measured one (COD 9012348) in space group Pa-3. That structure has a formation energy of −0.530 eV per atom and 22.9 Å³ per atom, and is listed with 12 atoms in its primitive cell. On its own mesh of k-points, that structure's gap is zero in r²SCAN.", "The relaxed crystal is itself among the listed phases, one built by analogy with a form of NiSb₂.", "No lower state came from starting with parallel spins.", "Its electrons could fill whole bands, but these overlap the next by at least 1.41 eV."]}, "run_times": {"relaxation_and_ground_state": ["The learned potential PET-MAD, first guess at the structure, which DFT may not use (6 atoms): 17 s on 4 vCPUs (AMD EPYC).", "Our DFT code, r²SCAN single point, 5 runs (6 atoms): from 7 s (240 k-points, light settings) to 15 s (630 k-points) on 4 vCPUs (AMD EPYC), summing to 56 s.", "Our DFT code, r²SCAN relaxation (6 atoms, 240 k-points, 7 steps): 16 s on 4 vCPUs (AMD EPYC).", "Our DFT code, r²SCAN single point with band energies (6 atoms, 300 k-points, bands at 270 k-points): 7 s on 16 vCPUs (AMD EPYC).", "Our DFT code, r²SCAN single point with density of states (6 atoms, 180 k-points, 1,440-point k-mesh for the density of states): 16 s on 4 vCPUs (AMD EPYC).", "Our DFT code, r²SCAN+SOC single point with density of states (6 atoms, 180 k-points, 1,440-point k-mesh for the density of states): 21 s on 16 vCPUs (AMD EPYC).", "Together these used 14 vCPU-minutes."]}}